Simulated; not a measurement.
{"material": "amorphous SiO₂/largely crystalline HfO₂ with an oxide layer of 75% Na and 25% Tb", "family": "dipole layers between amorphous silica and largely crystalline hafnia", "design": {"dopant": "Na", "codopant": "Tb", "share": 25}, "added_cations_1e14_per_cm2": {"Na": 5.44, "Tb": 1.81}, "method": "Learned potentials made this structure. NEP89 quenched the two films, and PET-MAD relaxed them, and then, with every mass set to 25 u, melted the middle of the stack at 5000 K, held it at 3200 K for 4.5 ps, cooled it to 1400 K in 9 ps and then to 100 K, and relaxed it. r²SCAN in our DFT code at 500 eV (PAW, Γ point, dipole correction) then relaxed it for up to 12 steps, towards 0.12 eV/Å. Atoms tagged 0 stayed where the potentials put them, and those tagged 2 moved as one body. The undoped stacks' and crystalline oxides' values were calculated beforehand in our DFT code, with the same PAW files. A threshold shift is the vacuum step of a blank, which is the same stack with a layer of HfO₂, less this stack's. The learned potential is poor for open 4f shells, so it melted Y in place of Tb, and only the DFT relaxation tells the two apart. There Tb is trivalent, with its 4f electrons held in the core, so their levels are left out of the gap.", "check_against_measurements": "This method missed its check: for six elements, differences between mean shifts were 0.32 V off, where 0.25 was allowed and predicting no change gives 0.44. That supports a large change's direction, and not its size. The other quantities are unchecked. No measured shift was compared for Na. No measured shift was compared for Tb.", "limits": "There is no silicon channel, gate metal or fixed charge, and the layer was put at the interface by hand. The potentials have no explicit long-range electrostatics. PET-MAD's energies favour large dipoles more than r²SCAN's do, so it probably exaggerates differences between layers. The slab's free faces can set its gap. The melt's height is fixed by an assumed volume for each oxide, which the added thickness mostly repeats.", "note": "This is one small glass. Its step scatters from glass to glass by 0.6 to 1.2 V, depending on the layer, so only the mean of many is a prediction. A state's shares are as our DFT code divides it among the atoms, and another division would give other shares.", "caution": "Some of these results are doubtful; see the notes after them.", "zero_of_the_shifts": "The blank only adds HfO₂ to HfO₂, which should shift nothing, yet its vacuum step lies 0.26 ± 0.05 V from that of the stack with no layer, for an unknown cause. So the zero of these shifts is unsure by about that much, and those from the blank were mostly more negative than the measured ones.", "threshold_shift_of_all_cells_V": {"mean": -1.317, "standard_error": 0.083, "cells": 126, "mean_from_the_stack_with_no_layer": -1.059}, "r2SCAN": {"vacuum_step_hafnia_less_silica_eV": -0.306, "slab_gap_eV": 3.411, "highest_filled_state_shares": {"O": 0.95, "Si": 0.0, "Hf": 0.04, "Na": 0.0, "Tb": 0.0}, "lowest_empty_state_shares": {"O": 0.53, "Si": 0.43, "Hf": 0.0, "Na": 0.04, "Tb": 0.0}, "threshold_shift_V": -0.97, "largest_force_left_eV_per_angstrom": 0.105, "dopants": {"Na": {"effective_coordination_number": 4.19, "oxygen_bond_angstrom": 2.393, "share_of_its_oxygens_on_Si": 0.6, "share_of_its_oxygens_on_Hf": 0.65}, "Tb": {"effective_coordination_number": 6.68, "oxygen_bond_angstrom": 2.316, "share_of_its_oxygens_on_Si": 0.5, "share_of_its_oxygens_on_Hf": 0.71}}, "Si_O_Si_bridges": 41, "oxygens_on_one_Si": 14, "O_O_bonds": 0}, "structure_from_the_learned_potentials": {"cell_angstrom": [10.5, 10.5, 28.0], "elements": "O O O O O O Si O Si Si Si O O O O O Si Si Si O O O O O O Si Si Si O O O Si O O O O Si O O O O Si O O O O Si Si O O Si Si O O Si O O O O O Si Si Si Si O O O Si O O O Si O O Hf O O Hf Hf Hf O O O Hf O O O O Hf O O O Hf O O Hf O O O O Hf O Hf O O Hf O O O O O O Hf Hf Hf O Hf Hf O O O Hf Hf O Hf O O O Hf O Hf O O O O O O O O Hf Hf O O Hf Na Tb O O O O Na O Na Na O Tb Na Na", "tags": "01000110010010111010110110011101111010000110111101110000110000011010101022221112112112212212212122211122122221112211111112221112121121212122221111111111111111", "positions_angstrom": [[2.609, 7.785, 8.065], [4.668, 5.302, 11.826], [5.663, 5.964, 8.282], [4.306, 8.141, 6.117], [8.296, 1.01, 5.954], [4.733, 3.485, 15.613], [7.796, 2.841, 12.637], [8.242, 5.737, 7.277], [5.286, 4.387, 8.216], [9.508, 2.956, 14.37], [10.488, 8.053, 6.231], [6.395, 3.799, 7.207], [1.238, 3.396, 17.063], [2.153, 3.563, 5.497], [5.424, 3.798, 9.706], [0.043, 0.274, 10.409], [1.133, 4.357, 15.689], [8.825, 5.439, 5.791], [1.187, 7.213, 8.87], [3.838, 4.085, 7.554], [5.222, 0.676, 10.298], [10.148, 4.331, 14.958], [0.274, 1.742, 5.787], [7.043, 4.046, 11.866], [3.119, 7.905, 12.313], [6.728, 1.001, 6.284], [0.624, 3.317, 6.031], [1.672, 7.886, 13.052], [7.776, 7.038, 9.519], [9.65, 2.994, 9.56], [6.477, 1.127, 7.912], [5.996, 0.057, 9.032], [9.452, 2.858, 12.697], [7.177, 9.628, 9.636], [4.831, 2.648, 11.969], [6.797, 8.0, 7.301], [0.568, 3.86, 9.147], [1.538, 8.068, 5.713], [9.853, 0.628, 7.981], [2.889, 5.972, 6.042], [6.051, 10.086, 5.86], [0.104, 9.244, 11.0], [1.388, 2.412, 9.523], [4.785, 4.361, 5.137], [4.904, 0.052, 12.794], [1.496, 5.82, 16.186], [5.511, 1.173, 11.845], [10.445, 1.495, 9.332], [9.567, 6.902, 5.493], [0.967, 5.544, 9.319], [4.721, 5.101, 15.337], [7.604, 8.317, 10.535], [9.976, 4.324, 5.461], [4.895, 9.647, 8.182], [7.15, 6.618, 8.094], [6.222, 2.207, 5.3], [9.122, 8.611, 11.1], [1.099, 8.237, 10.13], [7.487, 4.775, 5.028], [0.604, 3.731, 7.586], [3.409, 4.463, 6.02], [5.507, 8.925, 6.863], [6.265, 3.812, 5.586], [5.454, 4.034, 11.329], [0.818, 9.266, 12.451], [0.049, 7.833, 7.883], [10.032, 1.687, 15.161], [2.859, 7.511, 6.482], [3.594, 5.887, 14.471], [9.984, 9.557, 5.882], [6.646, 7.956, 11.745], [9.77, 0.587, 6.374], [8.751, 3.691, 20.958], [1.758, 8.942, 20.965], [7.001, 10.355, 21.443], [3.501, 1.296, 22.972], [0.112, 4.88, 19.255], [4.757, 10.348, 14.809], [1.897, 9.704, 18.369], [5.253, 2.443, 22.546], [2.145, 3.478, 14.802], [6.408, 10.417, 19.223], [3.506, 8.987, 22.923], [2.913, 7.379, 16.099], [3.632, 10.308, 19.36], [1.754, 6.22, 21.155], [7.004, 6.546, 22.967], [6.951, 4.742, 16.969], [7.003, 5.105, 21.442], [1.754, 3.692, 20.961], [6.672, 0.48, 14.882], [5.256, 3.689, 20.959], [3.502, 10.355, 21.447], [7.176, 4.969, 19.465], [8.753, 8.94, 20.961], [4.973, 1.355, 18.847], [0.004, 6.546, 22.97], [5.252, 0.968, 21.158], [7.003, 1.297, 22.968], [7.807, 3.068, 14.327], [8.772, 4.671, 18.354], [9.851, 9.782, 16.229], [8.752, 2.443, 22.543], [3.504, 3.738, 22.917], [6.688, 8.75, 17.032], [1.755, 7.691, 22.547], [1.753, 0.97, 21.157], [0.002, 1.298, 22.97], [3.505, 6.544, 22.968], [4.56, 8.41, 14.935], [4.795, 0.99, 16.825], [7.991, 0.706, 17.183], [0.003, 10.357, 21.446], [3.503, 5.105, 21.441], [7.083, 6.751, 16.432], [1.407, 8.086, 17.455], [5.388, 8.737, 18.689], [2.989, 2.17, 16.223], [6.096, 5.82, 14.762], [3.232, 2.504, 18.443], [3.092, 0.872, 14.766], [5.254, 7.692, 22.543], [1.753, 2.443, 22.545], [0.002, 8.988, 22.921], [5.43, 4.916, 18.497], [6.033, 6.892, 18.467], [4.412, 5.796, 16.811], [8.753, 0.967, 21.155], [1.927, 3.992, 18.909], [5.251, 8.94, 20.959], [7.916, 9.716, 15.798], [5.98, 2.933, 18.37], [5.254, 6.217, 21.153], [8.842, 6.444, 17.402], [7.001, 8.988, 22.918], [1.663, 0.679, 17.026], [7.003, 3.739, 22.919], [3.803, 8.634, 17.516], [0.0, 3.739, 22.917], [0.003, 5.107, 21.443], [8.754, 7.692, 22.546], [8.754, 6.219, 21.156], [0.086, 10.444, 19.039], [9.97, 1.049, 17.253], [2.417, 4.886, 12.811], [5.02, 7.128, 13.049], [9.034, 2.945, 17.462], [8.112, 7.8, 15.036], [0.772, 6.595, 12.863], [1.82, 8.276, 14.65], [9.414, 8.227, 18.858], [7.124, 1.453, 12.125], [0.993, 10.443, 14.594], [10.347, 7.456, 15.904], [3.473, 5.135, 19.28], [6.836, 2.458, 16.365], [9.02, 6.87, 13.011], [3.469, 9.166, 10.464]]}, "structure_after_r2SCAN": {"cell_angstrom": [10.5, 10.5, 28.0], "elements": "O O O O O O Si O Si Si Si O O O O O Si Si Si O O O O O O Si Si Si O O O Si O O O O Si O O O O Si O O O O Si Si O O Si Si O O Si O O O O O Si Si Si Si O O O Si O O O Si O O Hf O O Hf Hf Hf O O O Hf O O O O Hf O O O Hf O O Hf O O O O Hf O Hf O O Hf O O O O O O Hf Hf Hf O Hf Hf O O O Hf Hf O Hf O O O Hf O Hf O O O O O O O O Hf Hf O O Hf Na Tb O O O O Na O Na Na O Tb Na Na", "tags": "01000110010010111010110110011101111010000110111101110000110000011010101022221112112112212212212122211122122221112211111112221112121121212122221111111111111111", "positions_angstrom": [[2.609, 7.785, 8.065], [4.591, 5.306, 11.746], [5.663, 5.964, 8.282], [4.306, 8.141, 6.117], [8.296, 1.01, 5.954], [4.766, 3.705, 15.395], [7.878, 3.023, 12.435], [8.242, 5.737, 7.277], [5.286, 4.387, 8.216], [9.575, 3.202, 14.15], [10.488, 8.053, 6.231], [6.395, 3.799, 7.207], [1.048, 3.314, 16.929], [2.153, 3.563, 5.497], [5.363, 3.756, 9.681], [0.024, 0.329, 10.4], [1.127, 4.373, 15.636], [8.825, 5.439, 5.791], [1.202, 7.248, 8.875], [3.838, 4.085, 7.554], [5.267, 0.722, 10.321], [10.23, 4.561, 14.786], [0.274, 1.742, 5.787], [7.052, 4.18, 11.68], [2.991, 8.008, 12.218], [6.728, 1.001, 6.284], [0.624, 3.317, 6.031], [1.566, 7.937, 12.974], [7.807, 7.052, 9.494], [9.61, 3.024, 9.508], [6.477, 1.127, 7.912], [5.971, 0.059, 9.032], [9.535, 3.109, 12.478], [7.192, 9.654, 9.584], [4.937, 2.662, 12.014], [6.797, 8.0, 7.301], [0.543, 3.896, 9.143], [1.538, 8.068, 5.713], [9.853, 0.628, 7.981], [2.889, 5.972, 6.042], [6.051, 10.086, 5.86], [0.077, 9.291, 10.959], [1.356, 2.453, 9.544], [4.785, 4.361, 5.137], [5.078, 0.057, 12.8], [1.674, 5.661, 16.464], [5.667, 1.206, 11.862], [10.416, 1.534, 9.32], [9.567, 6.902, 5.493], [0.958, 5.559, 9.323], [4.703, 5.296, 15.089], [7.615, 8.352, 10.475], [9.976, 4.324, 5.461], [4.895, 9.647, 8.182], [7.15, 6.618, 8.094], [6.222, 2.207, 5.3], [9.103, 8.672, 11.075], [1.047, 8.272, 10.115], [7.487, 4.775, 5.028], [0.604, 3.731, 7.586], [3.409, 4.463, 6.02], [5.507, 8.925, 6.863], [6.265, 3.812, 5.586], [5.43, 4.058, 11.288], [0.793, 9.38, 12.412], [0.049, 7.833, 7.883], [10.069, 1.896, 14.902], [2.859, 7.511, 6.482], [3.472, 6.011, 14.309], [9.984, 9.557, 5.882], [6.678, 7.98, 11.685], [9.77, 0.587, 6.374], [8.719, 4.191, 20.631], [1.726, 9.442, 20.638], [6.97, 10.856, 21.116], [3.47, 1.796, 22.645], [0.055, 5.342, 18.929], [4.941, 10.399, 14.934], [1.891, 9.932, 18.193], [5.221, 2.943, 22.219], [2.141, 3.57, 14.686], [6.429, 10.875, 18.938], [3.475, 9.487, 22.596], [2.956, 7.56, 15.985], [3.625, 10.733, 19.04], [1.722, 6.72, 20.828], [6.972, 7.047, 22.641], [6.921, 5.121, 16.707], [6.971, 5.606, 21.115], [1.722, 4.192, 20.634], [6.756, 0.816, 14.68], [5.224, 4.189, 20.632], [3.471, 10.855, 21.12], [7.115, 5.519, 19.156], [8.721, 9.44, 20.635], [4.984, 1.847, 18.668], [-0.027, 7.046, 22.643], [5.22, 1.468, 20.831], [6.972, 1.797, 22.641], [7.89, 3.333, 14.105], [8.693, 5.065, 18.082], [9.97, 10.059, 16.119], [8.72, 2.944, 22.216], [3.473, 4.238, 22.59], [6.492, 9.283, 16.568], [1.724, 8.191, 22.221], [1.722, 1.47, 20.83], [-0.029, 1.798, 22.643], [3.473, 7.045, 22.641], [4.543, 8.453, 14.768], [4.911, 1.299, 16.688], [8.115, 1.028, 16.971], [-0.029, 10.857, 21.119], [3.472, 5.606, 21.115], [6.937, 7.133, 16.152], [1.481, 8.21, 17.374], [5.36, 9.242, 18.352], [3.081, 2.301, 16.028], [6.044, 6.041, 14.475], [3.35, 3.067, 18.092], [3.296, 0.917, 14.639], [5.222, 8.192, 22.217], [1.722, 2.943, 22.219], [-0.029, 9.488, 22.594], [5.388, 5.26, 18.251], [5.925, 7.375, 18.103], [4.464, 6.078, 16.542], [8.721, 1.467, 20.828], [1.867, 4.548, 18.472], [5.22, 9.44, 20.632], [8.062, 10.088, 15.558], [6.112, 3.321, 18.188], [5.222, 6.718, 20.826], [8.704, 6.871, 17.168], [6.969, 9.489, 22.591], [1.76, 0.86, 16.806], [6.972, 4.24, 22.593], [3.771, 9.118, 17.14], [-0.032, 4.239, 22.59], [-0.029, 5.607, 21.116], [8.722, 8.192, 22.22], [8.722, 6.719, 20.829], [0.111, 10.843, 18.811], [10.075, 1.44, 17.064], [2.312, 5.0, 12.655], [4.931, 7.263, 12.828], [8.981, 3.335, 17.178], [8.079, 8.15, 14.825], [0.629, 6.689, 12.742], [1.718, 8.281, 14.579], [9.361, 8.587, 18.632], [7.28, 1.578, 11.977], [1.108, 10.57, 14.527], [10.306, 7.736, 15.816], [3.442, 5.635, 18.975], [6.899, 2.767, 16.155], [8.848, 6.997, 12.922], [3.219, 10.072, 11.367]]}, "notes_on_the_results": {"known_limit": "Where our DFT code holds a lanthanide's 4f shell in the core, it uses pslibrary's PAW files with an added f projector. That projector was set by agreement with VASP, so a repeat in VASP isn't wholly independent. "}, "run_times": ["melt and quench of 2 cells with the learned potential PET-MAD, 64 runs (158 atoms): 2,491 to 6,196 s each on 4 vCPUs (AMD EPYC, Intel Xeon).", "r²SCAN relaxation in our DFT code, 127 runs (158 atoms): 100 to 1,220 s each on 16 vCPUs (AMD EPYC, Intel Xeon).", "HSE06 single point in our DFT code, 4 runs (158 atoms): 748 to 918 s each on 16 vCPUs (Intel Xeon)."]}